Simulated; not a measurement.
{"title": "On bare monoclinic ZrO₂(-111), BF₃ hands one F to one Zr atom, while the rest of it bonds to an O atom", "sort": "barrier of a ligand's transfer to an oxide", "process": "A model of a step in thermal atomic layer etching. Materials and reagents are varied systematically, so this pair needn't be a known or workable etch.", "equation": "O* + BF₃ → O–BF₂* + F*", "notation": "A star marks what is bound to the surface. Each gas is the one written molecule, though some would condense or form dimers, as those of Al and Ga do strongly.", "surface": "bare monoclinic ZrO₂(-111). The reacting atom is one of the top Zr atoms, chosen for its low coordination. It starts with 6 O as neighbours. Only paths that hand the ligand to that atom were searched.", "series": [{"series": "On oxides, BF₃ hands one F to a metal atom, while the rest of it bonds to an O atom", "what_changes": "the surface", "here": "bare monoclinic ZrO₂(-111)"}, {"series": "On bare monoclinic ZrO₂(-111), a reagent hands one F to one Zr atom, while the rest of it bonds to an O atom", "what_changes": "the reagent", "here": "BF₃"}], "method": {"slab": "The slab was cut from the bulk crystal, with 3 trilayers, of which the lowest is held. Its back is bare and relaxed. For this record DFT relaxed all but the 36 held atoms of the slab's 108 (Zr₃₆O₇₂), in a periodic cell of 11.97 by 12.18 Å at 114° (1.33 nm²) that is 25 Å high.", "dft": "Plane-wave PAW DFT, with a cutoff of 570 eV (around which the plane waves fade out), the Γ point alone, Gaussian smearing of 0.02 eV and a dipole correction. Each gas is one molecule in a box, at the same cutoff. Structures were converged on r²SCAN+rVV10's own forces, to 0.03 eV/Å unless a doubt says otherwise, by our optimiser, in which a learned potential only chooses the next point. Each energy is then a single point with a search for lower electronic states, magnetic ones included. The values in HSE06-D3(BJ), rev-vdW-DF2, RPBE and ωB97M-V are such single points on r²SCAN+rVV10's structures, and not those methods' own minima or saddles. RPBE has no dispersion term, so can put a state that dispersion binds, as it does a large adsorbed molecule, far too high.", "search": "Paths were searched with the potential PET-MAD (PET-MAD-S 1.6, learned from r²SCAN without spin), with D3(BJ) added. From 24 choices of reacting atoms it relaxed 200 poses with the bonds half made, tried to climb from 14 of them to saddles, and drove the bonds from 20 other starts, and found 31 paths, repeats included. The choices were of these sorts: B goes to a bridging O of the same Zr atom; B goes to a bridging O that isn't bonded to that Zr atom. 5 of the lowest paths were then tried in DFT. The record gives one that runs downhill from the gas if there is one, and otherwise the lowest, preferring those without side reactions. Each saddle has a negative curvature in DFT, and was followed down on both sides. A lower path, or another reaction altogether, may exist. The chosen path began with the reagent's centre already on the anion, so DFT also sought the way there, by drawing that bond apart.", "zero_point_terms": "They are harmonic, from the vibrations of 12 atoms at and around the reacting bonds, with all the others held.", "warnings": "The optimiser's points go through the program's interface for dynamics, which can warn of a trajectory's energy whenever the search jumps to an unrelated structure. A real change of electronic state at a given structure shows against its single point, and is then listed as a doubt."}, "known_errors": ["This sort of step hasn't been checked against measurements on surfaces.", "A search with twice the effort and another seed led DFT to a highest saddle or a product over 0.1 eV lower in 8 of 28 repeated cases (by up to 1.19 eV), and to another sort of outcome in 3. On bare oxides alone, it found a lower one in 4 of 7. A finer k-mesh changed 14 cases' energies by 0.003 eV on average (0.4% of their mean size), and by at most 0.01.", "Molecules and crystals passed our check of the changes between like cases, against measured or tabulated enthalpies, which include the vibrations that these energies lack. r²SCAN+rVV10's mean errors, with their shares of the enthalpies' mean size, were 0.17 eV (5%) for 19 sublimations of halides, 0.10 eV (9%) for 13 gaseous dimers and adducts, 0.31 eV (33%) for 9 gas reactions that each exchange two to four F for Cl (half of it from InF₃ alone) and 0.33 eV (35%) for 4 reactions that form gaseous acetylacetonates. In the first two groups its values mostly lie above the enthalpies. On r²SCAN+rVV10's structures the four shares were 4, 8, 50 and 52% in HSE06-D3(BJ); 11, 10, 39 and 46% in rev-vdW-DF2; 43, 42, 41 and 53% in RPBE; 4, 5, 35 and 24% in ωB97M-V.", "Energies are electronic ones, extrapolated to no smearing, with no zero-point, thermal or entropy terms and no spin–orbit coupling. They hold for this slab and coverage, and the slab's size wasn't varied for this case.", "Products in which the halogen has also taken the site of one of the surface's O weren't sought, so the series leave out the few that turned up. "], "doubts": ["Some of these results are doubtful; see the notes after them."], "reacting_bonds": {"site_and_mechanism": "B goes to a bridging O of the same Zr atom", "bonds_to_form": ["F112–Zr99", "B109–O106"], "bonds_to_break": ["B109–F112"], "bonds_free_to_break_or_stay": ["O106–Zr99"]}, "outcome": "One saddle was found on the path.", "values": [{"quantity": "barrier, for a later part of the step", "definition": "The energy of the saddle less that of the path's start.", "eV": {"r²SCAN+rVV10": 0.28, "HSE06-D3(BJ)": 0.29, "rev-vdW-DF2": 0.22, "RPBE": 0.11, "ωB97M-V": 0.28}, "agreement": "The slab's 4 methods with dispersion span 0.07 eV, or 25% of r²SCAN+rVV10's value.", "zero_point_term_to_add_eV": {"r²SCAN+rVV10": -0.02}}, {"quantity": "saddle's energy from the gas, for a later part of the step", "definition": "The energy of the saddle less that of the reactants apart. It's negative where the saddle lies below the gas's level.", "eV": {"r²SCAN+rVV10": -2.2, "HSE06-D3(BJ)": -2.09, "rev-vdW-DF2": -1.88, "RPBE": -1.07, "ωB97M-V": -2.26}, "agreement": "The slab's 4 methods with dispersion agree on the sign, and span 0.38 eV, or 17% of r²SCAN+rVV10's value. RPBE, without dispersion, has the same sign as r²SCAN+rVV10.", "zero_point_term_to_add_eV": {"r²SCAN+rVV10": 0.03}}, {"quantity": "adsorption energy", "definition": "The energy of the path's start less that of the reactants apart. It's negative where the gas binds. That state is a chemically bound adduct, with B109–O106 formed. Only places near the reacting sites were searched.", "eV": {"r²SCAN+rVV10": -2.48, "HSE06-D3(BJ)": -2.37, "rev-vdW-DF2": -2.1, "RPBE": -1.18, "ωB97M-V": -2.54}, "agreement": "The slab's 4 methods with dispersion agree on the sign, and span 0.44 eV, or 18% of r²SCAN+rVV10's value. RPBE, without dispersion, has the same sign as r²SCAN+rVV10.", "zero_point_term_to_add_eV": {"r²SCAN+rVV10": 0.05}}, {"quantity": "reaction energy", "definition": "The energy of the path's end less that of the reactants apart. It's negative where the step releases energy. The product is the minimum in which this path ends, and may not be the lowest.", "eV": {"r²SCAN+rVV10": -2.2, "HSE06-D3(BJ)": -2.09, "rev-vdW-DF2": -1.89, "RPBE": -1.09, "ωB97M-V": -2.26}, "agreement": "The slab's 4 methods with dispersion agree on the sign, and span 0.37 eV, or 17% of r²SCAN+rVV10's value. RPBE, without dispersion, has the same sign as r²SCAN+rVV10.", "zero_point_term_to_add_eV": {"r²SCAN+rVV10": 0.03}}, {"quantity": "reaction energy to the lowest product found", "definition": "The same equation's energy, to the lowest product of a separate search over sites and conformers, which a learned potential proposed and DFT relaxed. No path to that product was calculated. This case's series take this value. Its route or site: B goes to a bridging O that isn't bonded to that Zr atom. In it O85 is bonded to B109, Zr92, Zr82 and Zr90; Zr99 is bonded to O75, O78, O102, O96, O105 and O106; B109 is bonded to O106, F111, F110, O85 and Zr82; F112 is bonded to Zr89 and Zr84. In that product the ligand is mainly on another metal atom than the reacting one. r²SCAN+rVV10 chose that product, and in RPBE the path's own is lower.", "eV": {"r²SCAN+rVV10": -2.4, "HSE06-D3(BJ)": -2.17, "rev-vdW-DF2": -1.95, "RPBE": -0.69, "ωB97M-V": -2.47}, "agreement": "The slab's 4 methods with dispersion agree on the sign, and span 0.52 eV, or 22% of r²SCAN+rVV10's value. RPBE, without dispersion, has the same sign as r²SCAN+rVV10."}], "notes": ["The ligand lands beside the reacting atom, on Zr88, and not Zr99.", "No rate is given, since the barrier or the vibrations that were calculated don't support one."], "states": {"about": "All of these are r²SCAN+rVV10's, unless a key names another method. An atom's number is its place in the cell, and a bonded neighbour is any atom within about 1.3 times the sum of the covalent radii, which at a saddle can be a mere contact. Energies count from the surface before the step, with any arriving gas far away. An imaginary wavenumber is from DFT's curvature along a direction that the optimiser's model gave, so its size is a lower limit. Stiff vibrations are the harmonic ones above 1300 cm⁻¹, of the atoms around the reacting bonds alone. A slab's gap and edges are those of the whole thin slab at its k-points, surface states and underside included, so they aren't the material's own. Where a molecule has no bound empty level, its LUMO is a state of its box. The dipole is the whole cell's, and is positive where its positive end is on top.", "in_order": [{"state": "the surface before the step", "is": "a minimum", "lengths_Å": {"O106–Zr99": 1.98}, "bonded_neighbours_Å": {"Zr99": "O106 1.98, O75 2.00, O96 2.13, O78 2.26, O105 2.27, O102 2.28", "O106": "Zr82 1.98, Zr99 1.98"}, "bader_charges_e": {"Zr99": 2.65, "O106": -1.21}, "gap_eV": {"r²SCAN+rVV10": 4.17, "HSE06-D3(BJ)": 5.26}, "band_edges_from_the_vacuum_eV": {"r²SCAN+rVV10": {"highest_filled": -6.88, "lowest_empty": -2.71}, "HSE06-D3(BJ)": {"highest_filled": -7.57, "lowest_empty": -2.31}}, "dipole_e_Å": 0.0}, {"state": "the arriving gas", "is": "a molecule of BF₃", "lengths_Å": {"B109–F112": 1.31}, "stiff_vibrations_per_cm": [1461, 1462], "bonded_neighbours_Å": {"B109": "F111 1.31, F110 1.31, F112 1.31", "F112": "B109 1.31"}, "bader_charges_e": {"B109": 2.51, "F112": -0.84}, "homo_lumo_gap_eV": {"r²SCAN+rVV10": 10.21, "HSE06-D3(BJ)": 11.24}}, {"state": "the path's start", "is": "a minimum", "energy_eV": -2.48, "lengths_Å": {"F112–Zr99": 3.5, "B109–O106": 1.41, "B109–F112": 1.5, "O106–Zr99": 2.2}, "bonded_neighbours_Å": {"Zr99": "O96 2.05, O75 2.06, O78 2.16, O106 2.20, O105 2.22, O102 2.27, F110 2.32", "O106": "B109 1.41, Zr82 2.09, Zr99 2.20", "B109": "F111 1.34, F110 1.47, F112 1.50, O106 1.41", "F112": "B109 1.50, Zr88 2.26"}, "bader_charges_e": {"Zr99": 2.71, "O106": -1.49, "B109": 2.5, "F112": -0.84, "sum over the atoms from the gas": -0.02}, "gap_eV": {"r²SCAN+rVV10": 4.18, "HSE06-D3(BJ)": 5.27}, "dipole_e_Å": -0.43, "other_bonds_since_the_reactants": "Zr88–F112 and Zr99–F110 formed"}, {"state": "the saddle", "is": "a saddle", "energy_eV": -2.2, "lengths_Å": {"F112–Zr99": 3.78, "B109–O106": 1.33, "B109–F112": 2.3, "O106–Zr99": 2.27}, "angles_deg": {"B109–F112–Zr99": 49, "O106–Zr99–F112": 48, "F112–B109–O106": 99, "Zr99–O106–B109": 101}, "imaginary_wavenumber_per_cm": 27, "stiff_vibrations_per_cm": [1515], "bonded_neighbours_Å": {"Zr99": "O96 2.02, O75 2.04, O78 2.10, O105 2.20, O106 2.27, O102 2.27, F110 2.50", "O106": "B109 1.33, Zr82 2.17, Zr99 2.27", "B109": "F111 1.31, F110 1.38, O106 1.33", "F112": "Zr88 1.99"}, "bader_charges_e": {"Zr99": 2.69, "O106": -1.54, "B109": 2.48, "F112": -0.75, "sum over the atoms from the gas": 0.04}, "gap_eV": {"r²SCAN+rVV10": 4.18, "HSE06-D3(BJ)": 5.26}, "dipole_e_Å": -0.27, "other_bonds_since_the_reactants": "Zr88–F112 and Zr99–F110 formed"}, {"state": "the path's end", "is": "a minimum", "energy_eV": -2.2, "lengths_Å": {"F112–Zr99": 3.83, "B109–O106": 1.33, "B109–F112": 2.41, "O106–Zr99": 2.27}, "stiff_vibrations_per_cm": [1528], "bonded_neighbours_Å": {"Zr99": "O96 2.02, O75 2.04, O78 2.10, O105 2.20, O102 2.26, O106 2.27, F110 2.50", "O106": "B109 1.33, Zr82 2.17, Zr99 2.27", "B109": "F111 1.31, F110 1.38, O106 1.33", "F112": "Zr88 1.98"}, "bader_charges_e": {"Zr99": 2.69, "O106": -1.54, "B109": 2.48, "F112": -0.74, "sum over the atoms from the gas": 0.05}, "gap_eV": {"r²SCAN+rVV10": 4.18, "HSE06-D3(BJ)": 5.26}, "dipole_e_Å": -0.27, "other_bonds_since_the_reactants": "Zr88–F112 and Zr99–F110 formed"}]}, "structures": {"about": "Positions in Å of the reacting groups and the atoms that hold them, with the vacuum along +z. The minima and saddles are r²SCAN+rVV10's. The slab is periodic in its plane, so two bonded atoms may be printed a cell apart.", "the path's start": "O75 -0.31 2.59 12.38; O78 -3.04 3.62 12.67; Zr82 1.51 1.75 13.26; Zr88 2.00 5.71 13.47; O96 -0.03 5.15 13.46; Zr99 -1.27 3.59 13.90; O102 -2.41 1.65 14.30; O105 -2.37 5.47 14.33; O106 0.54 2.75 14.82; B109 0.71 3.65 15.89; F110 -0.63 4.24 16.03; F111 1.17 3.18 17.06; F112 1.59 4.79 15.49", "the saddle": "O75 -0.29 2.59 12.39; O78 -3.03 3.62 12.65; Zr82 1.54 1.74 13.25; Zr88 2.01 5.71 13.55; O96 -0.04 5.14 13.48; Zr99 -1.30 3.60 13.84; O102 -2.40 1.67 14.30; O105 -2.37 5.46 14.34; O106 0.52 2.74 14.88; B109 0.48 3.38 16.05; F110 -0.70 4.08 16.22; F111 1.24 3.19 17.10; F112 1.69 5.25 15.46", "the path's end": "O75 -0.29 2.60 12.39; O78 -3.03 3.62 12.65; Zr82 1.55 1.74 13.25; Zr88 2.01 5.71 13.56; O96 -0.03 5.14 13.49; Zr99 -1.31 3.60 13.84; O102 -2.40 1.67 14.30; O105 -2.37 5.46 14.34; O106 0.52 2.73 14.89; B109 0.45 3.34 16.07; F110 -0.73 4.04 16.23; F111 1.21 3.18 17.12; F112 1.70 5.32 15.48"}, "notes_on_the_results": {"doubts": ["The bond B109–O106 is already made at the path's start, so the reagent is chemically bound there. No saddle was located for that bond's forming."]}, "run_times": ["search for a molecule's low forms with the learned potential OrbMol-v2 (4 atoms): 14 s on 8 vCPUs (AMD EPYC).", "search for the step's paths with the learned potential PET-MAD and D3(BJ) (112 atoms): 2,811 s on 16 vCPUs (Intel Xeon).", "r²SCAN+rVV10 relaxation, with the learned potential PET-MAD choosing the steps, 8 runs (108 to 112 atoms): 39 to 115 s each on 16 vCPUs (AMD EPYC, Intel Xeon).", "r²SCAN+rVV10 single point, with a search for lower electronic states, 11 runs (108 to 112 atoms): 79 to 310 s each on 16 vCPUs (AMD EPYC, AMD EPYC 9755, Intel Xeon).", "r²SCAN+rVV10 relaxation of a molecule in the DFT code, with the learned potential PET-MAD choosing the steps (4 atoms): 31 s on 8 vCPUs (AMD EPYC).", "r²SCAN+rVV10 single point of a molecule in the DFT code, with a search for lower electronic states (4 atoms): 25 s on 8 vCPUs (AMD EPYC).", "r²SCAN+rVV10 search for saddles and their ends in the DFT code, with the learned potential PET-MAD choosing the steps, 2 runs (112 atoms): 1,655 to 2,180 s each on 16 vCPUs (AMD EPYC, Intel Xeon).", "search for the lowest product with the learned potential PET-MAD and D3(BJ) (112 atoms): 629 s on 16 vCPUs (AMD EPYC).", "rev-vdW-DF2 single point, with a search for lower electronic states, 2 runs (108 to 112 atoms): 53 to 69 s each on 16 vCPUs (AMD EPYC 9755, Intel Xeon).", "RPBE single point, with a search for lower electronic states, 2 runs (108 to 112 atoms): 37 to 57 s each on 16 vCPUs (AMD EPYC, AMD EPYC 9755).", "HSE06-D3(BJ) single point, with a search for lower electronic states (112 atoms): 18 s on one H100.", "ωB97M-V single point, with a search for lower electronic states (112 atoms): 44 s on one H100.", "rev-vdW-DF2 single point of a molecule in the DFT code, with a search for lower electronic states (4 atoms): 20 s on 8 vCPUs (AMD EPYC).", "RPBE single point of a molecule in the DFT code, with a search for lower electronic states (4 atoms): 12 s on 8 vCPUs (AMD EPYC).", "HSE06-D3(BJ) single point of a molecule in the DFT code, with a search for lower electronic states (4 atoms): 18 s on 8 vCPUs (AMD EPYC).", "ωB97M-V single point of a molecule in the DFT code, with a search for lower electronic states (4 atoms): 55 s on 8 vCPUs (AMD EPYC).", "HSE06-D3(BJ) single point, with a search for lower electronic states (108 atoms): 22 s on one H200.", "ωB97M-V single point, with a search for lower electronic states (108 atoms): 36 s on one H200.", "rev-vdW-DF2 single points on 3 structures in the DFT code, with a search for lower electronic states (112 atoms): 226 s on 16 vCPUs (Intel Xeon).", "RPBE single points on 3 structures in the DFT code, with a search for lower electronic states (112 atoms): 136 s on 16 vCPUs (Intel Xeon 6975P-C).", "HSE06-D3(BJ) single points on 3 structures in the DFT code, with a search for lower electronic states (112 atoms): 62 s on one H100.", "ωB97M-V single points on 3 structures in the DFT code, with a search for lower electronic states (112 atoms): 150 s on one H100.", "r²SCAN+rVV10 force constants by finite differences in the DFT code, 4 runs (108 to 112 atoms): 537 to 1,007 s each on 16 vCPUs (AMD EPYC, AMD EPYC 9755, Intel Xeon, Intel Xeon 6975P-C).", "r²SCAN+rVV10 force constants by finite differences in the DFT code (4 atoms): 104 s on 8 vCPUs (AMD EPYC)."]}